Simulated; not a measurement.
{"formula": "V2IrPd", "space_group": "Pmmn", "property": "electric field gradients and quadrupole couplings", "method": {"name": "r²SCAN", "program": "our DFT code", "known_error": "These runs use our DFT code's usual PAW data, as the ground state did."}, "notes": ["The gradients are for atoms at rest. Vzz is the tensor's principal value of largest size. A coupling is the size of eQVzz/h, for the isotope's tabulated quadrupole moment Q (Stone, IAEA, INDC(NDS)-0833, 2021).", "Spin–orbit coupling is left out, which can move the gradients at and beside Ir. In our tests it moved some heavy elements' by next to nothing, and Bi's in Bi₂Se₃ by over half.", "The gradients are those of the magnetic state, whose order, uneven filling of the orbitals or slight distortion can give a site a gradient or an asymmetry that the structure's symmetry forbids. Where it makes a site's atoms differ, the largest is given. An NQR line leaves out the hyperfine field of that order, which would split it.", "The remaining notes are on the crystal's structure and ground state.", "r²SCAN can give a metal moments that are too large, or that the real one lacks, and can choose the wrong order."], "caution": "Some of these results are doubtful; see the notes after them.", "structure": {"origin_choice": 2, "cell": {"a": 4.37, "b": 5.474, "c": 4.683}, "sites": [["V", "4e", 0.25, 0.5053, 0.1793], ["Ir", "2a", 0.25, 0.25, 0.6945], ["Pd", "2b", 0.25, 0.75, 0.6726]], "relaxed_in": "r²SCAN", "starting_structure": "a calculated one from the Alexandria database"}, "values": {"sites": {"V": {"Vzz_1e21_V_per_m2": 2.04, "asymmetry": 0.82, "isotope": "51V", "quadrupole_coupling_size_MHz": 2.56, "highest_NQR_line_MHz": 0.51}, "Ir": {"Vzz_1e21_V_per_m2": 3.12, "asymmetry": 0.66, "Vzz_axis": "along b (towards a neighbouring Pd)", "isotope": "191Ir", "quadrupole_coupling_size_MHz": 61.6, "highest_NQR_line_MHz": 33.0}, "Pd": {"Vzz_1e21_V_per_m2": 2.38, "asymmetry": 0.47, "isotope": "105Pd", "quadrupole_coupling_size_MHz": 38.0, "highest_NQR_line_MHz": 11.0}}}, "ground_state": {"method": "r²SCAN", "program": "our DFT code", "energy_above_hull_meV_per_atom": 84, "magnetic_order": "antiferromagnetic"}, "notes_on_the_results": {"notes": ["By Löwdin's projections in our DFT code, Ir's d orbitals hold 7.99 electrons, and dxy + dx²−y² − (dxz + dyz)/2 − dz² is +0.04, with z along the axis of Vzz. These counts move charge from anions to cations, so they compare only between sites with like neighbours, and to about 0.03 electron. A positive imbalance makes Vzz more positive, but uneven p orbitals, which aren't counted, often outweigh it.", "The gradient at Pd is what is left of large parts that cancel. In our repeats of gradients over 0.3 × 10²¹ V/m² that passed our other checks, our DFT code's and VASP's sizes differed by over a quarter at 3 of 36 sites of Pd.", "The gradient at Ir is less sure than the known error says.", "At V and Pd, a coarser mesh of k-points may change the gradient by up to a quarter, or by 0.04 × 10²¹ V/m² where it is small.", "Where the asymmetry is near 1, Vzz's sign and axis say little.", "The remaining notes are on the crystal's structure and ground state.", "In its magnetic order, a distortion shifts atoms by up to 0.02 Å, which is averaged out in the structure that is given."]}, "run_times": {"this_property": ["Our DFT code, r²SCAN single point with electric field gradients (16 atoms, 900 k-points, spin-polarised): 5.1 min on 16 vCPUs (Intel Xeon).", "Our DFT code, r²SCAN single point with electric field gradients on a coarser k-mesh as a check (16 atoms, 448 k-points, spin-polarised): 2.4 min on 16 vCPUs (Intel Xeon).", "Our DFT code, r²SCAN single point (16 atoms, 432 k-points, spin-polarised): 82 s on 16 vCPUs (Intel Xeon).", "Together these used 2.4 vCPU-hours."]}}